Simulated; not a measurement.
{"formula": "Cs2K2IrO4", "space_group": "C2/m", "property": "effective masses", "method": {"name": "r²SCAN without spin–orbit coupling or phonons, as the bare bands' conductivity masses, averaged over each edge's carriers at 300 K", "program": "The DFT code and BoltzTraP2 26.3.1"}, "notes": ["A carrier's mass is the harmonic mean over directions.", "The distance to the next band is the least at one k-point, among the states within 0.1 eV of the edge.", "Spin–orbit coupling on its heavy atoms can change the masses markedly.", "The moments are held in their order, which a real crystal may have lost at 300 K. Another order, even of nearly the same energy, can halve or double a heavy mass.", "Values are capped at 50 mₑ. A heavier mass is only rough, and the interpolation's noise can make it far too light.", "The remaining notes are on the crystal's structure and ground state.", "With spin–orbit coupling a gap in r²SCAN is usually too narrow, so it needn't be nearer the real one than the gap without.", "The magnetic orders were compared without spin–orbit coupling, which is strong on Ir, and can change which is lowest.", "r²SCAN can choose the wrong magnetic order, or give one to a crystal that really has none."], "caution": "Some of these results are doubtful; see the notes after them.", "structure": {"cell": {"a": 10.322, "b": 6.541, "c": 6.186, "beta": 110.52}, "sites": [["Cs", "4i", 0.3869, 0, 0.1772], ["K", "4i", 0.2011, 0, 0.5862], ["Ir", "2a", 0, 0, 0], ["O", "8j", 0.1136, 0.2064, 0.1968]], "relaxed_in": "r²SCAN", "starting_structure": "a calculated one, made by putting other elements into a structure from the Materials Project or the Crystallography Open Database and relaxing it with the learned potential PET-OMat"}, "values": {"electron_mass_mₑ": 13, "electron_masses_by_direction_mₑ": {"along b": 4.6, "at 22° from [101]": "over 50", "at 8° from [10−1]": "over 50"}, "electron_density_of_states_mass_mₑ": 15, "effective_density_of_conduction_states_at_300_K_per_cm3": 1.4e+21, "distance_to_the_next_conduction_band_of_its_spin_eV": 0.0, "hole_mass_mₑ": "over 50", "hole_masses_by_direction_mₑ": {"at 13° from [101]": 32, "at 17° from [10−1]": "over 50", "along b": "over 50"}, "hole_density_of_states_mass_mₑ": 17, "effective_density_of_valence_states_at_300_K_per_cm3": 1.8e+21, "distance_to_the_next_valence_band_of_its_spin_eV": 0.48}, "ground_state": {"method": "r²SCAN", "program": "dft", "energy_above_hull_meV_per_atom": 5, "magnetic_order": "antiferromagnetic"}, "notes_on_the_results": {"notes": ["Electrons: 4.64 mₑ along b, 64 at 22° from [101] and 170 at 8° from [10−1], with a harmonic mean of 12.7. Their density-of-states mass, with all bands and valleys, is 14.6 mₑ. At the edge's own wavevector, the next band of its spin lies 0.04 eV higher. Among the states within 0.1 eV of the edge, that vertical distance falls to zero.", "Holes: 31.8 mₑ at 13° from [101], 98 at 17° from [10−1] and 130 along b, with a harmonic mean of 61. Their density-of-states mass, with all bands and valleys, is 17.4 mₑ. At the edge's own wavevector, the next band of its spin lies 0.58 eV lower. Among the states within 0.1 eV of the edge, that vertical distance falls to about 0.48 eV.", "The gap of these bands, 1.05 eV, is well under HSE06's, 2.36, so their edges may be other states than the real ones, or have other shapes.", "The magnetic cell is twice as large as the crystal's primitive cell. That folds the bands, so the next band can be the same one, brought from another wavevector.", "The remaining notes are on the crystal's structure and ground state.", "Without a U, the gap in r²SCAN of a compound with moments on an open d shell can be several times too narrow."], "on_the_method": {"known_error": "We have no test on magnets or on bands as narrow as its electrons' and holes', whose masses depend strongly on the functional, and whose real carriers often hop as small polarons."}}, "run_times": {"this_property": ["r²SCAN single point with band energies, 4 runs (18 atoms, 98 k-points, spin-polarised): from 15 s (bands at 50 k-points) to 69 s (bands at 320 k-points) on 16 vCPUs (AMD EPYC), summing to 3.0 min.", "BoltzTraP2, band interpolation and Boltzmann transport (18 atoms, 8 bands, 203 irreducible k-points): 4 s on 4 vCPUs (AMD EPYC).", "Together these used 48 vCPU-minutes."]}}